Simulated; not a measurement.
{"formula": "K2MnP2O7", "space_group": "P2_1/c", "property": "relaxed structure and formation energy", "method": {"name": "r²SCAN+U (U = 1.7 eV on Mn)", "program": "dft", "known_error": "On oxides and halides with a U in our tests, it missed measured formation enthalpies by 0.03 eV per atom and volumes by 1% on average. Its competing phases and elements may have used any of our builds. Put on one zero, their energies agreed within 0.13 meV per atom in nine of ten, but about one magnetic run in fifty ended in another state."}, "notes": ["A learned potential took the relaxation's first steps, and DFT finished it. No distortion of lower symmetry was looked for, except any that an order of spins or orbitals brings, so the crystal may be unstable against one.", "The hull is built from a list of measured and predicted phases of these elements, in the same method. Most of those were relaxed by a learned potential and then loosely by DFT, which in a few left the potential's cell as it was.", "The energies of the metals with a U, and of O₂, F₂ and Cl₂, each have a shift that is fitted to measured formation enthalpies.", "A label such as K1 counts that element's sites, in the structure's order.", "The formation energy is relative to bcc K, Mn's fitted energy, black P (measured enthalpies usually start from red P or else from white P, which lies higher) and O₂'s fitted energy.", "Our list of phases has no other structure of this formula, so none was compared.", "In our tests on oxides of divalent Mn or Ni, the gap in r²SCAN with a U was mostly too narrow, by up to 1.8 eV.", "r²SCAN+U can choose the wrong magnetic order, or give one to a crystal that really has none."], "structure": {"cell": {"a": 9.573, "b": 5.532, "c": 13.832, "beta": 117.54}, "sites": [["K", "4e", 0.0063, 0.2318, 0.1352], ["K", "4e", 0.4643, 0.2249, 0.322], ["Mn", "4e", 0.2683, 0.2409, 0.5196], ["P", "4e", 0.1687, 0.7405, 0.1388], ["P", "4e", 0.3277, 0.7224, 0.3799], ["O", "4e", 0.0086, 0.2299, 0.4314], ["O", "4e", 0.1854, 0.7004, 0.7598], ["O", "4e", 0.2455, 0.5449, 0.614], ["O", "4e", 0.2508, 0.5011, 0.146], ["O", "4e", 0.283, 0.0311, 0.8984], ["O", "4e", 0.3127, 0.5898, 0.9539], ["O", "4e", 0.4789, 0.7322, 0.3699]], "relaxed_in": "r²SCAN+U (U = 1.7 eV on Mn)", "before_relaxation": {"source": "a calculated one from the Materials Project", "space_group": "P2_1/c", "cell": {"a": 9.698, "b": 5.604, "c": 14.05, "beta": 117.47}, "sites": [["K", "4e", 0.0094, 0.2332, 0.139], ["K", "4e", 0.4649, 0.2269, 0.3235], ["Mn", "4e", 0.2669, 0.2423, 0.5181], ["P", "4e", 0.1686, 0.7406, 0.1378], ["P", "4e", 0.3269, 0.7246, 0.3791], ["O", "4e", 0.008, 0.2291, 0.43], ["O", "4e", 0.1877, 0.6996, 0.7587], ["O", "4e", 0.2436, 0.5453, 0.6121], ["O", "4e", 0.2505, 0.5025, 0.1443], ["O", "4e", 0.281, 0.0269, 0.8975], ["O", "4e", 0.3095, 0.5858, 0.9505], ["O", "4e", 0.4798, 0.7323, 0.372]]}}, "values": {"formation_energy_eV_per_atom": -2.533, "energy_above_hull_meV_per_atom": 0, "band_gap_eV": 4.77, "gap_is_direct": true, "least_direct_gap_eV": 4.77, "density_g_per_cm3": 3.14, "volume_Å3_per_atom": 13.53, "magnetic_order": "antiferromagnetic", "kind_of_order_is_decided_in_this_method": true, "net_moment_μB_per_formula_unit": 0.0, "dimensions_of_bonding": 3, "is_polar": false, "nearest_neighbours_Å": {"P–O": 1.51, "Mn–O": 2.15, "K–O": 2.72}, "neighbours": {"K1": "10 O at 2.72 to 3.33 Å [2 more O at 3.61 Å]", "K2": "11 O at 2.76 to 3.36 Å [2 more O at 3.88 to 3.98 Å]", "Mn": "6 O at 2.15 to 2.27 Å [MnO₆ octahedron, angles 85 to 98°]", "P1 and P2": "4 O at 1.51 to 1.64 Å", "O1, O4 and O7": "1 P at 1.52 Å, 1 Mn at 2.19 to 2.27 Å (P–O–Mn 133 to 173°) and 3 K at 2.72 to 2.95 Å", "O2": "2 P at 1.64 Å (129° apart) and 3 K (1 at 2.84, 1 at 2.98 and 1 at 3.36 Å)", "O3": "1 P at 1.52 Å, 1 Mn at 2.20 Å (P–O–Mn 157°) and 4 K at 2.80 to 3.33 Å", "O5": "1 P at 1.52 Å, 1 Mn at 2.15 Å (P–O–Mn 143°) and 2 K at 2.76 and 2.97 Å", "O6": "1 P at 1.51 Å, 1 Mn at 2.17 Å (P–O–Mn 164°) and 3 K (1 at 2.89, 1 at 2.93 and 1 at 3.30 Å)"}, "shortest_distances_of_other_pairs_Å": {"K–P": 3.11, "K–Mn": 3.55, "K–K": 3.65}, "lowest_mixture_of_other_formulas": [{"formula": "KMnPO4", "space_group": "P-1", "share_of_atoms": 0.583, "formation_energy_eV_per_atom": -2.489, "structure_is_from": "the Materials Project"}, {"formula": "KPO3", "space_group": "P2_1/c", "share_of_atoms": 0.417, "formation_energy_eV_per_atom": -2.539, "structure_is_from": "the Materials Project"}], "energy_above_that_mixture_meV_per_atom": -23}, "notes_on_the_results": {"notes": ["Through its 6 O, Mn shares corners with 6 P. Through its 4 O, each P shares corners with 3 Mn and 1 P (P–O–P 129°). That count leaves out K.", "The relaxed crystal is itself among the listed phases, one from the Materials Project, and the Materials Project or the COD lists a sample in its space group.", "Occupations of the d shells' natural orbitals, out of 1 for each spin, with U = 1.7 eV on Mn: Mn, majority 1.00 × 3, 0.99 × 2 and minority 0.07 × 2, 0.02 × 3.", "The band gap is direct, at Γ. The valence bands are as high at the zone-boundary point k = (0.5, 0, 0), to within 0.01 eV. Here k is in the reciprocal axes of the conventional cell."]}, "run_times": {"relaxation_and_ground_state": ["The learned potential PET-OMat, first guess at the structure, which DFT may not use (48 atoms): 12 s on 4 vCPUs (AMD EPYC).", "r²SCAN+U single point, 21 runs (spin-polarised): from 14 s (48 atoms, 18 k-points, light settings) to 2.2 min (48 atoms, 80 k-points) on 16 vCPUs, summing to 12 min.", "r²SCAN+U relaxation (48 atoms, 18 k-points, spin-polarised, 8 steps): 40 s on 16 vCPUs (AMD EPYC).", "r²SCAN+U single point with band energies, 2 runs (48 atoms, 80 k-points, spin-polarised): 1.8 min (bands at 10 k-points) and 2.8 min (bands at 55 k-points) on 16 vCPUs (AMD EPYC).", "Together these used 4.6 vCPU-hours."]}}